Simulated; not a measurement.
{"formula": "C9H20LiN3O2S", "space_group": "P-1", "property": "effective masses", "method": {"name": "r²SCAN+rVV10 without spin–orbit coupling or phonons, as the bare bands' conductivity masses, averaged over each edge's carriers at 300 K", "program": "The DFT code and BoltzTraP2 26.3.1"}, "notes": ["A carrier's mass is the harmonic mean over directions.", "The distance to the next band is the least at one k-point, among the states within 0.1 eV of the edge.", "A density-of-states mass gives the effective density of states at 300 K, and can lie under the conductivity mass where a band isn't parabolic.", "Values are capped at 50 mₑ. A heavier mass is only rough, and the interpolation's noise can make it far too light.", "Coordinates of k are in the reciprocal axes of the conventional cell.", "The remaining notes are on the crystal's structure and ground state.", "In a crystal of molecules, the gap in r²SCAN+rVV10 was typically 35 to 45% narrower than by G₀W₀ in our tests."], "structure": {"cell": {"a": 8.517, "b": 8.586, "c": 10.638, "alpha": 84.73, "beta": 70.01, "gamma": 61.88}, "sites": [["Li", "2i", 0.0206, 0.3205, 0.3358], ["C", "2i", 0.1151, 0.8104, 0.8326], ["C", "2i", 0.1522, 0.9591, 0.2149], ["C", "2i", 0.1774, 0.5237, 0.1345], ["C", "2i", 0.1871, 0.1958, 0.563], ["C", "2i", 0.1893, 0.1796, 0.068], ["C", "2i", 0.2853, 0.1684, 0.6483], ["C", "2i", 0.3357, 0.2036, 0.1028], ["C", "2i", 0.3758, 0.354, 0.2605], ["C", "2i", 0.4205, 0.7364, 0.4501], ["O", "2i", 0.2271, 0.4898, 0.631], ["O", "2i", 0.3691, 0.3123, 0.7993], ["N", "2i", 0.0622, 0.1451, 0.1871], ["N", "2i", 0.0993, 0.2226, 0.492], ["N", "2i", 0.2443, 0.3587, 0.1995], ["H", "2i", 0.0629, 0.9374, 0.3088], ["H", "2i", 0.0715, 0.5356, 0.0936], ["H", "2i", 0.0924, 0.8881, 0.9199], ["H", "2i", 0.1109, 0.6352, 0.2089], ["H", "2i", 0.1045, 0.2997, 0.0284], ["H", "2i", 0.1876, 0.6697, 0.8463], ["H", "2i", 0.1758, 0.8714, 0.1336], ["H", "2i", 0.2061, 0.8392, 0.7438], ["H", "2i", 0.2891, 0.9212, 0.2238], ["H", "2i", 0.2596, 0.0729, -0.0127], ["H", "2i", 0.2949, 0.5305, 0.0524], ["H", "2i", 0.3016, 0.4643, 0.3376], ["H", "2i", 0.3341, 0.0481, 0.6982], ["H", "2i", 0.3217, 0.871, 0.4386], ["H", "2i", 0.3774, 0.6421, 0.4317], ["H", "2i", 0.4142, 0.0871, 0.1494], ["H", "2i", 0.4273, 0.2308, 0.3087], ["H", "2i", 0.4375, 0.2156, 0.0105], ["H", "2i", 0.4304, 0.7262, 0.5502], ["H", "2i", 0.4971, 0.364, 0.1859], ["S", "2i", 0.3511, 0.3185, 0.6678]], "relaxed_in": "r²SCAN+rVV10", "starting_structure": "a measured one from the Crystallography Open Database"}, "values": {"electron_mass_mₑ": 27, "electron_masses_by_direction_mₑ": {"at 7° from a": 13, "at 19° from the normal to the ac plane": "over 50", "at 14° from the normal to the ab plane": "over 50"}, "electron_density_of_states_mass_mₑ": 13, "effective_density_of_conduction_states_at_300_K_per_cm3": 1.2e+21, "conduction_bottom_at": "near k = (0.3, 0.44, 0.32)", "distance_to_the_next_conduction_band_eV": 0.0, "hole_mass_mₑ": 14, "hole_masses_by_direction_mₑ": {"at 4° from [110]": 6.6, "at 4° from [1−10]": 20, "at 2° from the normal to the ab plane": "over 50"}, "hole_density_of_states_mass_mₑ": 8.1, "effective_density_of_valence_states_at_300_K_per_cm3": 5.7e+20, "valence_top_at": "zone-boundary point k = (0.5, 0.5, 0)", "distance_to_the_next_valence_band_eV": 0.11}, "ground_state": {"method": "r²SCAN+rVV10", "program": "dft", "energy_above_hull_meV_per_atom": 196, "magnetic_order": "none"}, "notes_on_the_results": {"notes": ["Electrons, whose edge lies at a point near k = (0.3, 0.44, 0.32): 12.6 mₑ at 7° from a, 51 at 19° from the normal to the ac plane and 87 at 14° from the normal to the ab plane, with a harmonic mean of 27.2. Their density-of-states mass, with all bands and valleys, is 13.4 mₑ. At the edge's own wavevector, the next band lies 0.10 eV higher. Among the states within 0.1 eV of the edge, that vertical distance falls to zero.", "Holes, whose edge lies at the zone-boundary point k = (0.5, 0.5, 0): 6.57 mₑ at 4° from [110], 20.0 at 4° from [1−10] and 62 at 2° from the normal to the ab plane, with a harmonic mean of 13.7. Their density-of-states mass, with all bands and valleys, is 8.07 mₑ. At the edge's own wavevector, the next band lies 0.22 eV lower. Among the states within 0.1 eV of the edge, that vertical distance falls to about 0.11 eV.", "The remaining notes are on the crystal's structure and ground state.", "Its volume ends 5% smaller than in the measured structure from which it began. The calculation leaves out thermal and zero-point expansion."], "on_the_method": {"known_error": "We have no test on crystals of molecules or on bands as narrow as its electrons' and holes', whose masses depend strongly on the functional, and whose real carriers often hop as small polarons."}}, "run_times": {"this_property": ["r²SCAN+rVV10 single point with band energies, 6 runs (72 atoms, 18 k-points): from 14 s (bands at 1 k-point) to 2.4 min (bands at 320 k-points) on 16 vCPUs (Intel Xeon), summing to 6.6 min.", "BoltzTraP2, band interpolation and Boltzmann transport (72 atoms, 5 bands, 281 irreducible k-points): 3 s on 4 vCPUs (AMD EPYC).", "Together these used 1.8 vCPU-hours."]}}